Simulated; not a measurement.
{"formula": "SrSe", "space_group": "Fm-3m", "property": "the band gap in LAK, TASK, mTASK or HLE17, semilocal stand-ins for a hybrid", "method": {"name": "a meta-GGA made for gaps, starting from the crystal as relaxed in r²SCAN+rVV10", "program": "VASP 6.6.1", "settings": {"functional": "TASK"}, "run_in": "TASK", "in_general": "Each meta-GGA is self-consistent on the ground state's structure and magnetic order, without spin–orbit coupling. In our tests against measured gaps, mean errors for s–p semiconductors and wide-gap insulators were: TASK +0.1 and −0.5 eV, mTASK +0.4 and +0.5, LAK −0.2 and −2.4, HLE17 −0.3 and −1.7, and r²SCAN −0.6 and −2.5. All were low for oxides with empty d shells, and TASK averaged −0.7 in oxides and fluorides. VASP gives the levels, and our own scripts find the band edges. Any check in GPAW calls Libxc through a wrapper of our own for LAK and HLE17, and makes some of its PAW files afresh."}, "structure": {"cell": {"a": 6.242}, "sites": [["Sr", "4a", 0, 0, 0], ["Se", "4b", 0.5, 0.5, 0.5]], "relaxed_in": "r²SCAN+rVV10", "starting_structure": "a measured one from the Crystallography Open Database"}, "values": {"band_gap_in_TASK_in_eV": 3.7, "excess_of_the_least_direct_gap_over_the_band_gap_in_TASK_in_eV": 0.58}, "notes_on_the_results": {"notes": ["Band gap in TASK, by VASP, on the structure that r²SCAN+rVV10 gave: 3.70 eV, indirect, from Γ to X. The least direct gap is 4.28 eV, at X.", "Band gap in r²SCAN+rVV10 itself, by our DFT code in the ground state: 2.59 eV, indirect, from Γ to X."]}, "run_times": {"this_calculation": ["VASP, TASK ground state and band-edge search (2 atoms, 5×5×5 k-mesh): 27 s on 16 vCPUs (AMD EPYC)."]}}